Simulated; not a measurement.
{"formula": "LaRhSbO6", "space_group": "P312", "property": "a calculation that gave no result", "of": {"calculation": "the phonons' Boltzmann equation", "settings": {"functional": "r2SCAN", "temperature": 300, "grain": 100}}, "method": {"name": "the phonons' Boltzmann equation, for the crystal as relaxed in r²SCAN", "program": "dft"}, "notes": ["The remaining notes are on the crystal's structure and ground state.", "The magnetic orders were compared without spin–orbit coupling, which is strong on Rh, and can change which is lowest.", "r²SCAN can choose the wrong magnetic order, or give one to a crystal that really has none."], "caution": "Some of these results are doubtful; see the notes after them.", "structure": {"cell": {"a": 5.247, "c": 5.215}, "sites": [["La", "1a", 0, 0, 0], ["Rh", "1d", "1/3", "2/3", 0.5], ["Sb", "1f", "2/3", "1/3", 0.5], ["O", "6l", -0.0002, 0.3676, 0.2896]], "relaxed_in": "r²SCAN", "starting_structure": "a calculated one, made by putting other elements into a structure from the Materials Project or the Crystallography Open Database and relaxing it with the learned potential PET-OMat"}, "ground_state": {"method": "r²SCAN", "program": "dft", "energy_above_hull_meV_per_atom": 41, "magnetic_order": "ferromagnetic", "kind_of_order_is_decided_in_this_method": false}, "notes_on_the_results": {"notes": ["The conductivity isn't settled, since the fitted force constants miss the cubic forces by 38.8%, where the limit is 25%. That is a failure of the fit, which in a magnet or a metal can come of the electrons changing their state as the atoms move.", "The remaining notes are on the crystal's structure and ground state.", "The magnetic order is undecided, since the lowest states are too close to rank with confidence.", "A distortion to a lower symmetry strains the crystal by up to 1.2% and shifts atoms by up to 0.05 Å, which is averaged out in the structure that is given.", "Without a U, the gap in r²SCAN of a compound with moments on an open d shell can be several times too narrow."]}, "run_times": {"this_calculation": ["Drawing of randomly displaced supercells: 2 s on 4 vCPUs (AMD EPYC).", "r²SCAN single point, 162 runs (spin-polarised): from 23 s (27 atoms, 45 k-points) to 2.0 min (36 atoms, 48 k-points) on 16 vCPUs (AMD EPYC), summing to 2.9 h.", "phono3py, harmonic phonons, after a fit of force constants to given forces (9 atoms, 1,331 q-points): 48 s on 16 vCPUs (AMD EPYC).", "Together these used 46 vCPU-hours."]}}